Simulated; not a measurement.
{"formula": "BiCdO2Cl", "space_group": "P2_1/m", "property": "the band gap in the modified Becke–Johnson potential, a semilocal stand-in for a hybrid", "method": {"name": "the mBJ potential, starting from the crystal as relaxed in r²SCAN+rVV10", "program": "VASP 6.6.1", "run_in": "mBJ", "in_general": "Tran and Blaha's potential (2009) is made for gaps. It is self-consistent on the ground state's structure and magnetic order, without spin–orbit coupling. In our tests against measured gaps, it erred by 0.2 eV without bias for 29 common s–p semiconductors, where r²SCAN was 0.55 too low. mBJ averaged 0.7 too low for wide-gap insulators, 0.4 for empty d shells and 1.3 for copper(I). Open d shells can be far off. VASP gives the potential and its levels, and our own scripts find the band edges.", "caveats": ["The authors of mBJ fitted its two parameters to the measured band gaps of 23 solids, and this crystal may have been among them."]}, "structure": {"cell": {"a": 6.035, "b": 4.132, "c": 7.586, "beta": 101.66}, "sites": [["Bi", "2e", 0.193, 0.25, 0.406], ["Cd", "2e", 0.1616, 0.25, 0.9083], ["O", "2e", 0.956, 0.25, 0.5921], ["O", "2e", 0.9876, 0.25, 0.1467], ["Cl", "2e", 0.5448, 0.25, 0.8171]], "relaxed_in": "r²SCAN+rVV10", "starting_structure": "a measured one from the Crystallography Open Database"}, "values": {"band_gap_in_mBJ_in_eV": 4.31, "excess_of_the_least_direct_gap_over_the_band_gap_in_mBJ_in_eV": 0.03}, "notes_on_the_results": {"notes": ["Band gap in mBJ, by VASP, on the structure that r²SCAN+rVV10 gave: 4.31 eV, indirect, from a point near k = (0.12, 0, 0.24) to Γ. At their nearest, the two edges' k-points lie 0.26 Å⁻¹ apart. The least direct gap is 4.34 eV, at Γ. Here k is in the reciprocal axes of the conventional cell.", "The potential's strength c, which follows from the cell's mean of |∇ρ|/ρ, is 1.36. Becke and Johnson's own potential has c = 1.", "Band gap in r²SCAN+rVV10 itself, by our DFT code in the ground state: 3.47 eV, indirect, from a point near k = (0.19, 0, 0.23) to the zone-boundary point k = (0, 0, 0.5)."]}, "run_times": {"this_calculation": ["VASP, mBJ ground state and band-edge search (10 atoms, 48 k-points): 3.4 min on 16 vCPUs (AMD EPYC)."]}}